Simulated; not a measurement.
{"formula": "AuInS2", "space_group": "Pccm", "property": "one free layer's structure and bands, and the energy to peel it off the crystal", "method": {"name": "r²SCAN+rVV10, with HSE06 for the gap that is marked so", "program": "dft", "known_error": "In our tests its exfoliation energies lay within the wide scatter of measurements for three crystals and 35% under the one measurement for a fourth, the gaps of 11 monolayers were on average a fifth narrower than tunnelling spectra give on a substrate (which itself narrows them), and the ionisation energies of three dichalcogenides were within 0.15 eV of the usual values on a substrate, so that with the narrow gaps their affinities came out 0.4 to 0.6 eV too large, while wide-gap BN's ionisation energy was 1.5 eV too small. Those tests were all without HSE06."}, "notes": ["Energies are for each Å² that the layer has in the crystal.", "The layer's other figures leave out spin–orbit coupling.", "The shortest contact between the crystal's layers is S–S.", "The layer was relaxed with about 14 Å of vacuum between its images, keeping its symmetry, and wasn't tested for distortions or unstable vibrations. Its cell is converged to about 0.3% by its stress, with any steps made between relaxations in fixed cells.", "The space group and the ground state are the bulk crystal's, as are the sizes of the errors in the later notes, though their warnings about the method hold for the layer too.", "The remaining notes are on the crystal's structure and ground state.", "The gap in r²SCAN+rVV10 is typically 20 to 30% too narrow, by our tests."], "caution": "Some of these results are doubtful; see the notes after them.", "values": {"exfoliation_energy_meV_per_Å2": 21.6, "exfoliation_energy_meV_per_atom": 119, "exfoliation_energy_from_a_better_stacking_meV_per_Å2": 21.8, "layer_band_gap_eV": 2.99, "layer_gap_is_direct": true, "layer_valence_top_at": "Γ", "layer_conduction_bottom_at": "Γ", "layer_band_gap_hse06_eV": 3.66, "layer_band_gap_with_spin_orbit_eV": 2.78, "layer_ionisation_energy_eV": 6.34, "layer_electron_affinity_eV": 3.34, "layer_magnetic_order": "none", "layer_thickness_between_outermost_nuclei_Å": 2.79, "layer_strain_when_freed_percent": {"least": -7.3, "greatest": 0.8}, "layer_spacing_in_the_crystal_Å": 4.32, "shortest_contact_between_layers_Å": 3.32}, "structure": {"free_layer": {"layer_group_in_its_standard_setting": "pmaa", "cell": {"a": 6.682, "b": 6.165, "gamma": 90.0}, "columns": ["element", "x", "y", "height_Å"], "atoms": [["Au", 0.0, 0.0, 0.0], ["Au", 0.5, 0.0, 0.0], ["In", 0.25, 0.5, 0.0], ["In", 0.75, 0.5, 0.0], ["S", 0.0, 0.2982, -1.397], ["S", 0.5, 0.7018, -1.397], ["S", 0.0, 0.7018, 1.397], ["S", 0.5, 0.2982, 1.397]], "relaxed_in": "r²SCAN+rVV10"}, "bulk_crystal": {"cell": {"a": 4.32, "b": 6.647, "c": 6.628}, "sites": [["Au", "2a", 0, 0, 0], ["In", "2g", 0, 0.5, 0.25], ["S", "4q", 0.2929, 0.2898, 0]], "relaxed_in": "r²SCAN+rVV10", "starting_structure": "a calculated one from the Alexandria database"}}, "ground_state": {"method": "r²SCAN+rVV10", "program": "dft", "energy_above_hull_meV_per_atom": 34, "magnetic_order": "none"}, "notes_on_the_results": {"notes": ["By an estimate from runs of rigid layers, the crystal would gain 0.2 meV/Å² by sliding its layers to another stacking.", "Where the edges lie is less sure than the gap, since other valleys may come close.", "In HSE06, by the DFT code, at the same positions and without spin–orbit coupling, the layer's gap is 3.66 eV, direct or nearly so. The crystal's gap in HSE06 is 2.06 eV.", "In the DFT code's r²SCAN+rVV10, the layer's gap is 2.78 eV with spin–orbit coupling and 2.99 eV without.", "The remaining notes are on the crystal's structure and ground state.", "The crystal lies 34 meV per atom above another structure of this formula, one from OQMD in space group R-3m."]}, "run_times": {"this_property": ["r²SCAN+rVV10 single point, 8 runs (8 atoms): from 10 s (112 k-points) to 17 s (16 k-points, cell with vacuum) on 4 vCPUs (AMD EPYC), summing to 98 s.", "r²SCAN+rVV10 relaxation in a fixed cell, 8 runs (8 atoms, 16 k-points, cell with vacuum): from 17 s (5 steps) to 25 s (4 steps) on 4 vCPUs (AMD EPYC), summing to 2.9 min.", "r²SCAN+rVV10 single point with band energies, 2 runs (8 atoms, 16 k-points, bands at 36 k-points, cell with vacuum): 13 s each on 16 vCPUs (AMD EPYC).", "r²SCAN+rVV10 single point with band energies, 2 runs (8 atoms, 16 k-points, bands at 9 k-points, cell with vacuum): 19 s each on 4 vCPUs (AMD EPYC).", "HSE06 single point with band energies (8 atoms, 18 k-points, bands at 3 k-points): 18 s on 32 vCPUs (AMD EPYC).", "HSE06 single point with band energies (8 atoms, 108 k-points, bands at 3 k-points): 19 s on 16 vCPUs (AMD EPYC).", "r²SCAN+rVV10+SOC single point with band energies, 2 runs (8 atoms, 12 k-points, cell with vacuum): 12 s (with a search for the band edges over many further k-points) and 13 s (bands at 12 k-points) on 16 vCPUs (AMD EPYC).", "Together these used 49 vCPU-minutes."]}}